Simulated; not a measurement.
{"property": "migration barrier, by several methods", "host": "InGaZnO4", "host_structure": "ordered crystalline", "defect": "interstitial Fe", "charge": 2, "unpaired_electrons": 4, "definition": "The highest point of the lowest path that was found on which the guest can travel without end in at least one direction, counted from the defect's lowest form (a form is a relaxed local minimum), at a fixed charge and spin. As for diffusion in equilibrium, the path needn't pass through that form, though a guest that starts there has to get out of it first. The guest may take a host atom's site while that atom stays beside it (within 3.3 Å for the lowest form, unless the path has a lower one, and about 4.6 Å on the way, or 0.3 Å more in the larger cell). It leaves out the energy to form the defect, and any trapping at others. That path is r²SCAN's, for travel along [0 1 0]. A rough first look in r²SCAN tried the charges +3, +2, +1 and 0, and set aside 0, for which it had no lowest form that held its carriers. This one was taken as the lowest of the rest over part of the gap. It needn't be the stable one at a given Fermi level.", "in_every_method": "The structures are r²SCAN's, in fixed supercells on the host's r²SCAN lattice, and the other methods' values are at those. A method shares the doubts of those that it builds on. There is no zero-point, thermal or spin–orbit term, and the two functionals have no added dispersion term. The number of unpaired electrons is held. A charged cell has a uniform background, and no correction, which would nearly cancel in a barrier.", "check_against_measurements": "The only measured barriers of interstitials in oxides were of H, Li and He in TiO₂, SnO₂ and In₂O₃. The methods agreed far better with each other than with those. The search can miss a lower form or path, which no later method would mend, and a measured barrier can include trapping or be along a harder direction.", "methods": [{"method": "r²SCAN", "program": "dft", "how": "Plane-wave PAW DFT, on the host's r²SCAN lattice, with the supercell fixed and all atoms free. Forms were relaxed from many starts and joined by climbing-image elastic bands, in r²SCAN at 420 eV, in 84 sites with one mean-value k-point. The search then went on from its low forms and hops in 252 sites with one mean-value k-point. In all it took 142 relaxations and 114 bands in r²SCAN. r²SCAN's barrier is from single points on the deciding structures, at 520 eV with 2×2×2 k-points. Those runs were made earlier, and aren't among the times below.", "known_error": "It missed 5 measured barriers in oxides by 0.42 eV on average (at worst 1.16 too low).", "barrier_eV": 0.64}, {"method": "HSE06", "program": "dft", "how": "r²SCAN's value, plus the change from r²SCAN to HSE06 in self-consistent single points, in 84 sites at 520 eV with one mean-value k-point.", "known_error": "It missed 5 measured barriers in oxides by 0.44 eV on average (at worst 1.17 too low).", "barrier_eV": 0.38}, {"method": "RPA+ on r²SCAN's orbitals", "program": "dft", "how": "r²SCAN's value, plus the change from r²SCAN to exact exchange with random-phase correlation and a local short-range correction, evaluated once on r²SCAN's orbitals. That is for the whole cell of 84 sites at 500 eV, without the cores' correlation, at the one k-point (½, ½, 0).", "known_error": "It missed 5 measured barriers in oxides by 0.47 eV on average (at worst 1.16 too low). Another k-point moved its change by up to 0.24 eV in a test with a small gap, and by 0.03 or less in four others.", "barrier_eV": 0.38, "each_run_with_its_scf": ["31.6 minutes on 32 vCPUs, with 28 GiB", "31.2 minutes on 32 vCPUs, with 28 GiB"]}, {"method": "RPA+ on HSE06's orbitals", "program": "dft", "how": "HSE06's value, plus the change from HSE06 to exact exchange with random-phase correlation and a local short-range correction, evaluated once on HSE06's orbitals. That is for the whole cell of 84 sites at 500 eV, without the cores' correlation, at the one k-point (½, ½, 0).", "known_error": "It missed 5 measured barriers in oxides by 0.47 eV on average (at worst 1.16 too low). Other k-points moved its change by up to 0.05 eV in five hops in Si and Ge.", "barrier_eV": 0.36, "each_run_with_its_scf": ["47.5 minutes on 60 vCPUs, with 45 GiB", "54.8 minutes on 60 vCPUs, with 45 GiB"]}, {"method": "CCSD(T) embedded in RPA+", "program": "dft", "how": "The value in RPA+ on HSE06's orbitals, plus the change when coupled cluster with singles, doubles and perturbative triples replaces it for a region around the defect, in the same cell and at the same k-point. It keeps about 8 to 11 virtual natural orbitals for each occupied one, with an MP2 correction for more. The rest of the crystal stays in RPA+.", "known_error": "It missed 5 measured barriers in oxides by 0.46 eV on average (at worst 1.13 too low). A larger region or more virtual orbitals moved it by up to 0.03 eV in five simple closed-shell hops.", "why_null": "It wasn't run, since a region of whole shells, with all the nearest neighbours of the atoms that change, would have over about 33 occupied orbitals, the limit that was set for these machines' memory.", "barrier_eV": null}], "structures": {"about": "r²SCAN's places in the smaller cell, in Å, of the atoms near the change, at the minimum and then at the saddle, where like atoms are paired by nearness. The saddle needn't lie beside the minimum, so the arrows needn't show a single hop, and an atom's periodic image may be nearer to the guest than the place that is shown.", "unit_cell_ang": [[5.758, 0.0, 0.0], [0.0, 3.296, 0.0], [-2.003, 0.0, 8.598]], "supercell_ang": [[3.755, 0.0, 8.598], [-5.758, 9.887, 0.0], [-5.758, -9.887, 0.0]], "atoms": ["Fe 0.00 0.00 0.00 → -1.16 -1.65 0.47", "In -0.35 0.00 -2.41 → -0.21 0.05 -1.58", "O 0.74 -1.68 -0.28 → 0.68 -1.65 -0.33", "O 0.74 1.68 -0.28 → 0.70 1.62 -0.39", "O -0.38 0.00 1.93 → -0.39 -0.08 1.92", "O -2.09 0.00 -0.17 → -2.17 -0.07 -0.20", "O -2.18 -3.29 -0.21 → -2.17 -3.23 -0.20", "O -1.34 -1.82 -2.48 → -1.25 -1.65 -2.40", "O -1.34 1.82 -2.48 → -1.29 1.68 -2.39", "O -0.19 0.00 -4.51 → -0.16 0.03 -4.69", "O 1.77 0.00 -2.56 → 1.73 -0.02 -2.51", "O -0.37 -3.35 2.03 → -0.39 -3.21 1.92", "O -3.14 -1.66 1.92 → -3.10 -1.65 1.92", "Zn 0.70 -1.78 1.81 → 0.86 -1.65 1.87", "Ga -2.21 -3.31 1.74 → -2.29 -3.39 1.92", "Ga -2.28 0.00 1.81 → -2.29 0.09 1.92", "Zn 0.70 1.78 1.81 → 0.64 1.61 1.59", "In -0.28 -3.33 -1.35 → -0.21 -3.35 -1.58", "In -3.13 -1.66 -1.27 → -3.21 -1.65 -1.48", "Zn -1.26 -1.78 -4.50 → -1.13 -1.65 -4.37", "Zn -1.26 1.78 -4.50 → -1.23 1.66 -4.39", "Ga 1.73 0.00 -4.55 → 1.70 0.01 -4.46", "In -0.28 3.33 -1.35 → -0.26 3.30 -1.35", "In 2.63 1.67 -1.42 → 2.62 1.66 -1.35"]}, "run_times": ["r²SCAN single point, in the DFT code, 2 runs (85 atoms): 17 to 25 s each on 16 vCPUs (AMD EPYC).", "HSE06 single point, in the DFT code, 2 runs (85 atoms): 111 to 279 s each on 16 vCPUs (AMD EPYC).", "RPA+ single point on r²SCAN's orbitals, in the DFT code, 2 runs (85 atoms): 1,877 to 1,899 s each on 32 vCPUs (AMD EPYC).", "RPA+ single point on HSE06's orbitals, in the DFT code, with no result, 2 runs (85 atoms): 1,093 to 1,151 s each on 32 vCPUs (AMD EPYC).", "RPA+ single point on HSE06's orbitals, in the DFT code, 2 runs (85 atoms): 2,854 to 3,287 s each on 60 vCPUs (Intel Xeon)."]}